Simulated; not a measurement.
{"material": "amorphous Si₀.₉Sc₀.₁O₁.₉₅ on Si", "family": "amorphous insulators on silicon, germanium and other cubic channels", "design": {"channel": "Si", "host": "Si", "guest": "Sc", "share": 0.1, "nitrogen": 0}, "what": "one periodic stack of amorphous Si₀.₉Sc₀.₁O₁.₉₅ and Si(001), with two interfaces", "formula": "Sc4O100Si127", "method": "A stack is periodic, with two abrupt interfaces on Si(001), and has no native oxide, interlayer, hydrogen or fixed charge. The insulator has just enough extra anions to take the electrons of the faces' cut bonds. The insulator was melted and quenched between the faces by the learned potential PET-MAD, with every mass set to 25 u, under restraints that keep the channel whole, its back bonds free of anions, the anions apart and the film unpolarised. Then r²SCAN relaxed it for up to about eight steps at one k-point, with the channel's inner planes held, and lined up the two sides by the potentials at their atoms. The insulator's edges are medians over 6 cells of the glass alone, which PET-MAD quenched and r²SCAN relaxed. They are from PBE0 with 1/ε∞ of exact exchange, in one snapshot of PET-MAD's zero-point and 300 K vibrations. The channel's edges are HSE06's at r²SCAN's lattice, with the valence edge raised as spin–orbit coupling raises r²SCAN's. The code is our DFT code, but for the channel's lattice and spin–orbit shift and the glass's ε∞, which are VASP's.", "check_against_measurements": {"summary": "This method failed its check, against internal photoemission from one group on 12 channels and photoemission from seven groups on silicon. Between channels, a change in the insulator's conduction edge over the channel's valence edge was 0.68 eV off (root mean square), where 0.5 was allowed and predicting no change gives 0.70. A change of insulator was 0.69 eV off for electrons, against 0.64, and 0.87 for holes, against 0.92. Without silica, both were about twice as far off as predicting no change. Against internal photoemission, the conduction edges of insulators other than silica lay 0.5 eV too low on silicon, on average, and 0.5 eV too high on germanium. Barriers for holes were 0.7 eV too high on average, and Al₂O₃'s and HfO₂'s on silicon 0.9 to 2.3 eV too high. Nine of the alloy channels weren't compared, SiGe among them. The channel's gap, which the barrier for electrons subtracts, is unchecked, as are the density, the permittivity and the bonds.", "properties": {}}, "caveats": ["The potential feels no long-range field, and it sets where the ions near the interface end up, and so the interface's dipole. Melting eight pairs again in r²SCAN moved their mean barriers by up to 0.7 eV, and the standard errors leave that out.", "A stack has a gap if r²SCAN gives it over 0.3 eV at its one k-point. The others are averaged in, and the mean is unsound if they are the majority.", "By our own rule, a cell is partly crystallised if its cations' strongest Bragg peak is over half a perfect crystal's. Glassy ones have 0.15 to 0.4 of it, and some lie between.", "The hybrid's gaps of these glasses can miss those of real films by about 2 eV either way. Silica's is 9.9 eV against a measured 8.9 (Afanas'ev and Stesmans, 2000)."], "against_photoemission": "This very pair wasn't compared. In the check's SiO₂ on Si, the insulator's conduction edge over the channel's valence edge is 0.11 eV below the median of 3 series of measurements (whose values span 0.2 eV), and the barrier for holes is 1.13 eV above the median of 5 series of measurements (whose values span 0.5 eV). This design may miss by another amount.", "this_stack": {"electron_barrier_ev": 2.998, "hole_barrier_ev": 5.01, "r2scan_gap_at_one_k_point_ev": 1.304}, "mean_of_all_stacks": {"electron_barrier_ev": 2.849, "hole_barrier_ev": 5.161, "percent_with_a_gap": 90.0}, "partly_crystallised": false, "strongest_bragg_peak_of_the_cations": 0.193, "mean_atom_of_the_channel_faces": {"bonds_to_insulator_anions": 2.0, "bonds_to_insulator_cations": 0.0, "bonds_along_the_face": 0.0, "share_with_under_four_bonds": 0.0}, "largest_force_left_ev_angstrom": 0.05, "quench_ps": 13.8, "structure_from_learned_potential": {"lattice_angstrom": [[10.88, 0.0, 0.0], [0.0, 10.88, 0.0], [0.0, 0.0, 32.78]], "sites_fractional": [["Si", 0.9753, 0.9641, 0.4135], ["Si", 0.2808, 0.2636, 0.4187], ["Si", 0.0278, 0.5287, 0.4088], ["Si", 0.2278, 0.7362, 0.4087], ["Si", 0.5164, 0.9945, 0.4119], ["Si", 0.714, 0.2113, 0.414], ["Si", 0.4856, 0.4723, 0.414], ["Si", 0.7683, 0.7589, 0.4117], ["Si", 0.1311, 0.3671, 0.3765], ["Si", 0.373, 0.1158, 0.3752], ["Si", 0.1177, 0.8725, 0.3692], ["Si", 0.3787, 0.6212, 0.3744], ["Si", 0.6229, 0.3644, 0.3728], ["Si", 0.8734, 0.1192, 0.3758], ["Si", 0.6279, 0.8646, 0.3704], ["Si", 0.8756, 0.6215, 0.3699], ["Si", 0.9993, 0.2477, 0.3344], ["Si", 0.2474, 0.0002, 0.3318], ["Si", 0.9957, 0.7478, 0.3289], ["Si", 0.2501, 0.4968, 0.3328], ["Si", 0.4948, 0.2434, 0.3318], ["Si", 0.7506, 0.999, 0.3315], ["Si", 0.4977, 0.7448, 0.3313], ["Si", 0.7465, 0.4941, 0.3319], ["Si", 0.125, 0.125, 0.2904], ["Si", 0.375, 0.375, 0.2904], ["Si", 0.125, 0.625, 0.2904], ["Si", 0.375, 0.875, 0.2904], ["Si", 0.625, 0.125, 0.2904], ["Si", 0.875, 0.375, 0.2904], ["Si", 0.625, 0.625, 0.2904], ["Si", 0.875, 0.875, 0.2904], ["Si", 0.0, 0.0, 0.2489], ["Si", 0.25, 0.25, 0.2489], ["Si", 0.0, 0.5, 0.2489], ["Si", 0.25, 0.75, 0.2489], ["Si", 0.5, 0.0, 0.2489], ["Si", 0.75, 0.25, 0.2489], ["Si", 0.5, 0.5, 0.2489], ["Si", 0.75, 0.75, 0.2489], ["Si", 0.125, 0.375, 0.2074], ["Si", 0.375, 0.125, 0.2074], ["Si", 0.125, 0.875, 0.2074], ["Si", 0.375, 0.625, 0.2074], ["Si", 0.625, 0.375, 0.2074], ["Si", 0.875, 0.125, 0.2074], ["Si", 0.625, 0.875, 0.2074], ["Si", 0.875, 0.625, 0.2074], ["Si", 0.0, 0.25, 0.166], ["Si", 0.25, 0.0, 0.166], ["Si", 0.0, 0.75, 0.166], ["Si", 0.25, 0.5, 0.166], ["Si", 0.5, 0.25, 0.166], ["Si", 0.75, 0.0, 0.166], ["Si", 0.5, 0.75, 0.166], ["Si", 0.75, 0.5, 0.166], ["Si", 0.125, 0.125, 0.1245], ["Si", 0.375, 0.375, 0.1245], ["Si", 0.125, 0.625, 0.1245], ["Si", 0.375, 0.875, 0.1245], ["Si", 0.625, 0.125, 0.1245], ["Si", 0.875, 0.375, 0.1245], ["Si", 0.625, 0.625, 0.1245], ["Si", 0.875, 0.875, 0.1245], ["Si", 0.0005, 0.0006, 0.0812], ["Si", 0.2495, 0.251, 0.0813], ["Si", 0.0088, 0.4926, 0.0834], ["Si", 0.2486, 0.7566, 0.0818], ["Si", 0.5039, 0.9998, 0.0818], ["Si", 0.7472, 0.257, 0.084], ["Si", 0.4984, 0.5065, 0.0819], ["Si", 0.7495, 0.7548, 0.0815], ["Si", 0.1346, 0.3768, 0.0361], ["Si", 0.3812, 0.1308, 0.0413], ["Si", 0.1322, 0.8867, 0.0371], ["Si", 0.3815, 0.6398, 0.04], ["Si", 0.6352, 0.3931, 0.0414], ["Si", 0.8734, 0.1338, 0.0434], ["Si", 0.6335, 0.8853, 0.0364], ["Si", 0.8896, 0.6294, 0.0465], ["Si", 0.9772, 0.2687, 0.9996], ["Si", 0.2858, 0.9902, 0.9959], ["Si", 0.0241, 0.7316, 0.0023], ["Si", 0.239, 0.5383, 0.9984], ["Si", 0.5216, 0.2525, 0.0041], ["Si", 0.7287, 0.0503, 0.9972], ["Si", 0.4895, 0.7808, 0.9955], ["Si", 0.7928, 0.4962, 0.0015], ["Si", 0.4606, 0.5136, 0.6083], ["Si", 0.9165, 0.0571, 0.7277], ["O", 0.7619, 0.7481, 0.9097], ["O", 0.4192, 0.3975, 0.8912], ["Si", 0.6336, 0.5764, 0.8433], ["Si", 0.2457, 0.1344, 0.5066], ["O", 0.2781, 0.9395, 0.7164], ["O", 0.2369, 0.5661, 0.7027], ["O", 0.9705, 0.7712, 0.6029], ["Si", 0.6533, 0.979, 0.7099], ["O", 0.1777, 0.8273, 0.7844], ["O", 0.3821, 0.3716, 0.4281], ["O", 0.7951, 0.9669, 0.7248], ["O", 0.432, 0.4493, 0.7376], ["O", 0.8886, 0.3878, 0.7843], ["O", 0.7251, 0.2739, 0.5407], ["Si", 0.0323, 0.0933, 0.8586], ["Si", 0.2901, 0.3071, 0.5762], ["O", 0.6213, 0.8545, 0.6835], ["O", 0.4339, 0.6437, 0.585], ["O", 0.7682, 0.2147, 0.623], ["O", 0.383, 0.7669, 0.5128], ["O", 0.5887, 0.8911, 0.8908], ["Si", 0.8648, 0.6702, 0.9325], ["Si", 0.4487, 0.4457, 0.7901], ["O", 0.614, 0.1029, 0.4227], ["Si", 0.2207, 0.4207, 0.8305], ["Si", 0.8694, 0.1525, 0.9262], ["O", 0.7216, 0.9267, 0.8113], ["O", 0.3028, 0.9981, 0.5014], ["O", 0.7661, 0.2306, 0.8295], ["O", 0.6376, 0.0082, 0.6105], ["O", 0.0031, 0.2016, 0.8264], ["Si", 0.6493, 0.8037, 0.7996], ["Si", 0.9085, 0.4641, 0.4946], ["O", 0.7867, 0.5671, 0.9579], ["O", 0.07, 0.9683, 0.8364], ["O", 0.4777, 0.9211, 0.4539], ["O", 0.0088, 0.6193, 0.6696], ["O", 0.5076, 0.0548, 0.8339], ["O", 0.1565, 0.5026, 0.8666], ["Si", 0.4185, 0.9488, 0.8188], ["Si", 0.3825, 0.0332, 0.7357], ["O", 0.1317, 0.6287, 0.4224], ["Si", 0.7091, 0.3085, 0.8687], ["O", 0.2769, 0.2918, 0.8436], ["O", 0.6688, 0.7489, 0.6137], ["O", 0.9514, 0.3443, 0.591], ["O", 0.1733, 0.3789, 0.5563], ["Sc", 0.7625, 0.3644, 0.5889], ["O", 0.8697, 0.8623, 0.4247], ["O", 0.5515, 0.7332, 0.9536], ["Si", 0.6433, 0.1363, 0.6358], ["Si", 0.3634, 0.3838, 0.9363], ["O", 0.0406, 0.9835, 0.7403], ["O", 0.7119, 0.6907, 0.8252], ["O", 0.9623, 0.6085, 0.9014], ["Si", 0.6552, 0.5942, 0.4821], ["O", 0.2582, 0.2549, 0.621], ["O", 0.7899, 0.0498, 0.9514], ["O", 0.247, 0.2896, 0.9394], ["O", 0.6161, 0.5066, 0.611], ["Si", 0.9992, 0.027, 0.5048], ["O", 0.0214, 0.5569, 0.743], ["O", 0.1227, 0.744, 0.8594], ["O", 0.7114, 0.7027, 0.4541], ["O", 0.8366, 0.5704, 0.6171], ["O", 0.1043, 0.1198, 0.5216], ["Si", 0.7019, 0.6191, 0.6327], ["Si", 0.0474, 0.4426, 0.5698], ["O", 0.1345, 0.1335, 0.8901], ["O", 0.9824, 0.1994, 0.9548], ["O", 0.558, 0.538, 0.8022], ["O", 0.2461, 0.0511, 0.9531], ["Si", 0.6607, 0.8784, 0.5888], ["O", 0.9999, 0.9019, 0.5319], ["O", 0.471, 0.3301, 0.9657], ["Si", 0.0004, 0.4858, 0.7859], ["O", 0.7885, 0.8832, 0.5645], ["O", 0.4779, 0.3161, 0.8119], ["O", 0.9065, 0.0726, 0.8859], ["O", 0.6605, 0.7502, 0.7521], ["O", 0.8633, 0.0905, 0.5066], ["O", 0.3433, 0.0244, 0.7828], ["O", 0.766, 0.5072, 0.4986], ["Si", 0.3849, 0.5496, 0.704], ["O", 0.1283, 0.6333, 0.9863], ["O", 0.3239, 0.2069, 0.5411], ["O", 0.9278, 0.3183, 0.5005], ["Si", 0.4848, 0.725, 0.5459], ["Si", 0.1552, 0.8877, 0.7399], ["Sc", 0.3875, 0.2657, 0.6641], ["Si", 0.2538, 0.1552, 0.9174], ["O", 0.7079, 0.4548, 0.8597], ["O", 0.245, 0.2052, 0.4628], ["O", 0.8801, 0.3792, 0.9913], ["O", 0.9412, 0.764, 0.9622], ["O", 0.9614, 0.0174, 0.6009], ["O", 0.9457, 0.1244, 0.6845], ["O", 0.7941, 0.2708, 0.9084], ["O", 0.405, 0.4057, 0.5806], ["Si", 0.933, 0.8933, 0.5766], ["Si", 0.3584, 0.8773, 0.4803], ["O", 0.0788, 0.5533, 0.6006], ["O", 0.5288, 0.2264, 0.6292], ["O", 0.6152, 0.1449, 0.9886], ["O", 0.9567, 0.4995, 0.4508], ["O", 0.3067, 0.8991, 0.8478], ["O", 0.8773, 0.1604, 0.7602], ["Si", 0.4282, 0.2703, 0.8607], ["O", 0.3232, 0.5054, 0.8071], ["O", 0.3105, 0.5098, 0.9558], ["O", 0.5434, 0.8547, 0.5597], ["O", 0.5613, 0.6393, 0.8815], ["O", 0.6559, 0.1029, 0.6827], ["Si", 0.0554, 0.6123, 0.8631], ["Sc", 0.6618, 0.0249, 0.8581], ["Si", 0.6051, 0.7259, 0.7082], ["O", 0.4999, 0.8279, 0.8048], ["O", 0.463, 0.6755, 0.7062], ["Si", 0.8088, 0.2286, 0.5031], ["O", 0.1144, 0.7724, 0.7122], ["O", 0.5289, 0.9932, 0.7367], ["O", 0.7414, 0.2564, 0.4601], ["O", 0.979, 0.5872, 0.8211], ["Si", 0.6116, 0.7567, 0.9082], ["O", 0.5812, 0.2385, 0.8752], ["O", 0.5555, 0.5205, 0.4551], ["Si", 0.9768, 0.6363, 0.623], ["Si", 0.8857, 0.2458, 0.7998], ["O", 0.1194, 0.4028, 0.7945], ["O", 0.4145, 0.4866, 0.6564], ["Si", 0.1706, 0.8594, 0.8329], ["O", 0.3795, 0.1544, 0.8918], ["Sc", 0.9542, 0.1695, 0.6295], ["O", 0.6814, 0.6218, 0.681], ["O", 0.588, 0.6426, 0.523], ["O", 0.0345, 0.0019, 0.4574], ["Si", 0.0992, 0.6276, 0.709], ["O", 0.3718, 0.1584, 0.7092], ["O", 0.9834, 0.52, 0.5326], ["O", 0.2637, 0.8179, 0.4483], ["O", 0.3823, 0.8808, 0.984]]}, "structure_after_r2scan": {"lattice_angstrom": [[10.88, 0.0, 0.0], [0.0, 10.88, 0.0], [0.0, 0.0, 32.78]], "sites_fractional": [["Si", 0.9734, 0.9629, 0.4142], ["Si", 0.2811, 0.2648, 0.4187], ["Si", 0.0268, 0.5281, 0.4099], ["Si", 0.2249, 0.7338, 0.4101], ["Si", 0.5159, 0.995, 0.4129], ["Si", 0.7122, 0.2085, 0.415], ["Si", 0.4841, 0.4721, 0.4148], ["Si", 0.7686, 0.7595, 0.4132], ["Si", 0.1301, 0.3673, 0.3772], ["Si", 0.3731, 0.116, 0.3758], ["Si", 0.1174, 0.8717, 0.3703], ["Si", 0.378, 0.6219, 0.3756], ["Si", 0.6228, 0.3642, 0.374], ["Si", 0.8722, 0.1183, 0.3766], ["Si", 0.6275, 0.8646, 0.3717], ["Si", 0.8751, 0.6217, 0.371], ["Si", 0.9987, 0.2473, 0.3344], ["Si", 0.2472, 0.9996, 0.3321], ["Si", 0.9954, 0.7476, 0.3293], ["Si", 0.2501, 0.4971, 0.3331], ["Si", 0.4953, 0.2436, 0.332], ["Si", 0.7499, 0.9981, 0.3318], ["Si", 0.4977, 0.745, 0.3317], ["Si", 0.7465, 0.4942, 0.3323], ["Si", 0.125, 0.125, 0.2904], ["Si", 0.375, 0.375, 0.2904], ["Si", 0.125, 0.625, 0.2904], ["Si", 0.375, 0.875, 0.2904], ["Si", 0.625, 0.125, 0.2904], ["Si", 0.875, 0.375, 0.2904], ["Si", 0.625, 0.625, 0.2904], ["Si", 0.875, 0.875, 0.2904], ["Si", 0.0, 0.0, 0.2489], ["Si", 0.25, 0.25, 0.2489], ["Si", 0.0, 0.5, 0.2489], ["Si", 0.25, 0.75, 0.2489], ["Si", 0.5, 0.0, 0.2489], ["Si", 0.75, 0.25, 0.2489], ["Si", 0.5, 0.5, 0.2489], ["Si", 0.75, 0.75, 0.2489], ["Si", 0.125, 0.375, 0.2074], ["Si", 0.375, 0.125, 0.2074], ["Si", 0.125, 0.875, 0.2074], ["Si", 0.375, 0.625, 0.2074], ["Si", 0.625, 0.375, 0.2074], ["Si", 0.875, 0.125, 0.2074], ["Si", 0.625, 0.875, 0.2074], ["Si", 0.875, 0.625, 0.2074], ["Si", 0.0, 0.25, 0.166], ["Si", 0.25, 0.0, 0.166], ["Si", 0.0, 0.75, 0.166], ["Si", 0.25, 0.5, 0.166], ["Si", 0.5, 0.25, 0.166], ["Si", 0.75, 0.0, 0.166], ["Si", 0.5, 0.75, 0.166], ["Si", 0.75, 0.5, 0.166], ["Si", 0.125, 0.125, 0.1245], ["Si", 0.375, 0.375, 0.1245], ["Si", 0.125, 0.625, 0.1245], ["Si", 0.375, 0.875, 0.1245], ["Si", 0.625, 0.125, 0.1245], ["Si", 0.875, 0.375, 0.1245], ["Si", 0.625, 0.625, 0.1245], ["Si", 0.875, 0.875, 0.1245], ["Si", 0.9996, 0.0002, 0.082], ["Si", 0.248, 0.2512, 0.0821], ["Si", 0.0078, 0.492, 0.0838], ["Si", 0.2474, 0.7561, 0.0822], ["Si", 0.503, 0.9996, 0.0824], ["Si", 0.7464, 0.2573, 0.0842], ["Si", 0.4978, 0.5058, 0.0826], ["Si", 0.7487, 0.7544, 0.0823], ["Si", 0.1316, 0.374, 0.0365], ["Si", 0.3763, 0.1284, 0.0427], ["Si", 0.127, 0.8842, 0.0377], ["Si", 0.3787, 0.6366, 0.0409], ["Si", 0.6304, 0.3909, 0.0415], ["Si", 0.8716, 0.131, 0.0443], ["Si", 0.6317, 0.8827, 0.0374], ["Si", 0.8851, 0.6271, 0.0475], ["Si", 0.9727, 0.2665, 0.0007], ["Si", 0.2801, 0.9882, 0.9981], ["Si", 0.0195, 0.7274, 0.0035], ["Si", 0.2352, 0.5352, 0.0001], ["Si", 0.5152, 0.2485, 0.0058], ["Si", 0.7247, 0.0483, 0.9996], ["Si", 0.4843, 0.7796, 0.998], ["Si", 0.788, 0.4935, 0.0032], ["Si", 0.4576, 0.5143, 0.6091], ["Si", 0.9052, 0.0552, 0.7276], ["O", 0.7515, 0.7473, 0.912], ["O", 0.4112, 0.3919, 0.8926], ["Si", 0.6225, 0.5759, 0.845], ["Si", 0.2458, 0.1345, 0.5064], ["O", 0.2665, 0.9396, 0.7164], ["O", 0.2309, 0.5662, 0.7031], ["O", 0.9713, 0.768, 0.6031], ["Si", 0.6414, 0.9793, 0.7095], ["O", 0.1656, 0.8255, 0.7839], ["O", 0.3807, 0.3728, 0.4302], ["O", 0.7832, 0.9666, 0.7244], ["O", 0.4221, 0.4496, 0.7395], ["O", 0.883, 0.3827, 0.7833], ["O", 0.7233, 0.2668, 0.5421], ["Si", 0.0222, 0.0875, 0.8594], ["Si", 0.2886, 0.3074, 0.5753], ["O", 0.6097, 0.8538, 0.684], ["O", 0.4318, 0.6451, 0.5865], ["O", 0.7652, 0.2185, 0.6247], ["O", 0.3804, 0.769, 0.5145], ["O", 0.5766, 0.8904, 0.8933], ["Si", 0.8556, 0.6683, 0.9337], ["Si", 0.4382, 0.4434, 0.7917], ["O", 0.6122, 0.102, 0.4268], ["Si", 0.2107, 0.4159, 0.832], ["Si", 0.8612, 0.1501, 0.9275], ["O", 0.7062, 0.9274, 0.813], ["O", 0.3012, 0.9974, 0.5025], ["O", 0.7589, 0.2327, 0.8303], ["O", 0.6462, 0.0071, 0.6106], ["O", 0.9944, 0.1965, 0.8271], ["Si", 0.6365, 0.8036, 0.8005], ["Si", 0.905, 0.4637, 0.4956], ["O", 0.7796, 0.5643, 0.9594], ["O", 0.053, 0.9603, 0.8371], ["O", 0.4742, 0.9193, 0.4544], ["O", 0.0016, 0.6152, 0.67], ["O", 0.4905, 0.0542, 0.8351], ["O", 0.1426, 0.4951, 0.8679], ["Si", 0.4038, 0.9484, 0.8186], ["Si", 0.3716, 0.0333, 0.7352], ["O", 0.1293, 0.6275, 0.4254], ["Si", 0.7001, 0.3068, 0.8699], ["O", 0.2669, 0.2867, 0.845], ["O", 0.6717, 0.7505, 0.6154], ["O", 0.9495, 0.3416, 0.5918], ["O", 0.1716, 0.379, 0.5558], ["Sc", 0.7608, 0.3642, 0.5882], ["O", 0.869, 0.8622, 0.4281], ["O", 0.5435, 0.7304, 0.9558], ["Si", 0.6416, 0.1361, 0.635], ["Si", 0.3539, 0.377, 0.9375], ["O", 0.0283, 0.9805, 0.7405], ["O", 0.6991, 0.6911, 0.8265], ["O", 0.9506, 0.6074, 0.9016], ["Si", 0.6525, 0.5937, 0.483], ["O", 0.2559, 0.255, 0.6202], ["O", 0.7839, 0.0473, 0.9533], ["O", 0.235, 0.2851, 0.9398], ["O", 0.6125, 0.507, 0.6125], ["Si", 0.0013, 0.0269, 0.5053], ["O", 0.0175, 0.5553, 0.7437], ["O", 0.1143, 0.7367, 0.8585], ["O", 0.7105, 0.7022, 0.4555], ["O", 0.8335, 0.5679, 0.6176], ["O", 0.1054, 0.1205, 0.5226], ["Si", 0.7, 0.6189, 0.6335], ["Si", 0.0449, 0.4398, 0.5699], ["O", 0.1278, 0.1224, 0.8904], ["O", 0.9752, 0.198, 0.9556], ["O", 0.5469, 0.5359, 0.8042], ["O", 0.2379, 0.0479, 0.9551], ["Si", 0.6635, 0.8766, 0.5886], ["O", 0.0044, 0.9021, 0.5328], ["O", 0.4599, 0.3203, 0.967], ["Si", 0.9939, 0.4815, 0.7857], ["O", 0.7899, 0.8768, 0.5636], ["O", 0.4675, 0.3131, 0.8131], ["O", 0.8976, 0.0706, 0.8871], ["O", 0.6504, 0.7503, 0.7532], ["O", 0.8652, 0.0889, 0.5087], ["O", 0.3316, 0.0253, 0.7823], ["O", 0.7624, 0.5063, 0.5004], ["Si", 0.3783, 0.5478, 0.7047], ["O", 0.1247, 0.6303, 0.9879], ["O", 0.3251, 0.2074, 0.5409], ["O", 0.9256, 0.3187, 0.5036], ["Si", 0.4828, 0.7254, 0.5467], ["Si", 0.1438, 0.8863, 0.7394], ["Sc", 0.3854, 0.2631, 0.6625], ["Si", 0.2444, 0.1496, 0.9186], ["O", 0.6963, 0.4539, 0.8619], ["O", 0.244, 0.2058, 0.463], ["O", 0.8762, 0.3776, 0.9929], ["O", 0.9349, 0.7589, 0.9636], ["O", 0.9565, 0.0128, 0.6024], ["O", 0.9365, 0.1249, 0.685], ["O", 0.7839, 0.2676, 0.9097], ["O", 0.403, 0.4062, 0.5814], ["Si", 0.9336, 0.8901, 0.5764], ["Si", 0.3552, 0.8765, 0.4808], ["O", 0.077, 0.5476, 0.602], ["O", 0.5254, 0.2235, 0.6273], ["O", 0.6108, 0.142, 0.991], ["O", 0.9542, 0.4961, 0.4518], ["O", 0.2916, 0.899, 0.8473], ["O", 0.8658, 0.1545, 0.7615], ["Si", 0.4185, 0.2653, 0.8617], ["O", 0.3139, 0.5025, 0.8099], ["O", 0.3052, 0.5039, 0.9574], ["O", 0.5429, 0.8537, 0.5614], ["O", 0.5509, 0.6386, 0.8832], ["O", 0.6434, 0.1031, 0.6824], ["Si", 0.044, 0.6068, 0.8634], ["Sc", 0.6445, 0.0246, 0.86], ["Si", 0.5983, 0.725, 0.7087], ["O", 0.4867, 0.8276, 0.8053], ["O", 0.457, 0.673, 0.7072], ["Si", 0.8087, 0.2258, 0.5041], ["O", 0.1052, 0.7708, 0.7117], ["O", 0.5179, 0.9934, 0.7368], ["O", 0.7448, 0.2556, 0.4609], ["O", 0.9678, 0.5801, 0.8215], ["Si", 0.6013, 0.7556, 0.9103], ["O", 0.5733, 0.2331, 0.8756], ["O", 0.5518, 0.5204, 0.4566], ["Si", 0.9743, 0.6329, 0.6229], ["Si", 0.8777, 0.2422, 0.8003], ["O", 0.1123, 0.3985, 0.7951], ["O", 0.4106, 0.4851, 0.6573], ["Si", 0.1569, 0.8547, 0.8324], ["O", 0.3716, 0.151, 0.8938], ["Sc", 0.9494, 0.1674, 0.6294], ["O", 0.678, 0.6226, 0.6819], ["O", 0.586, 0.642, 0.5244], ["O", 0.035, 0.0035, 0.4579], ["Si", 0.0925, 0.6259, 0.7089], ["O", 0.3626, 0.1581, 0.7084], ["O", 0.9788, 0.5203, 0.5341], ["O", 0.2585, 0.8141, 0.4504], ["O", 0.3786, 0.8806, 0.9866]]}, "definitions": "The barrier for holes is the channel's valence edge less the insulator's, and that for electrons is the insulator's conduction edge less the channel's. By our own rule, the glass's valence edge passes over one filled level for every 20 anions, which in oxides usually puts it 0.2 to 0.7 eV under the highest, and with nitrogen can put it further. Its conduction edge passes over up to as many empty levels that are spread over fewer than ten atoms.", "run_times": ["r²SCAN and HSE06 on the channel's crystal in our DFT code (8 atoms): 26 s on 16 vCPUs (Intel Xeon).", "melt, quench and vibrations of the glass with PET-MAD, 6 runs (115 atoms): 929 to 3,135 s each on 4 vCPUs (AMD EPYC, Intel Xeon).", "r²SCAN relaxation of the glass in our DFT code, 6 runs (115 atoms): 183 to 496 s each on 16 vCPUs (AMD EPYC, Intel Xeon).", "levels of the glass in our DFT code, once with HSE06 and twice with dielectric-dependent PBE0, 6 runs (115 atoms): 244 to 432 s each on 16 vCPUs (AMD EPYC, Intel Xeon).", "melt and quench of the insulator on the channel with PET-MAD, 10 runs (231 atoms): 555 to 1,466 s each on 16 vCPUs (AMD EPYC, Intel Xeon).", "r²SCAN relaxation of the stack in our DFT code, 10 runs (231 atoms): 99 to 175 s each on 16 vCPUs (AMD EPYC, Intel Xeon)."]}